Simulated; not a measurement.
{"formula": "Th2PuO6", "space_group": "P-3m1", "property": "relaxed structure and formation energy", "method": {"name": "r²SCAN+U (U = 1 eV on Pu)", "program": "dft", "known_error": "On 18 oxides and halides of Np and Pu in our tests, each left out of the fit of its elements' energies, it missed measured formation enthalpies by 0.04 eV per atom on average, but, partly against estimated enthalpies, it put some halides 0.05 to 0.27 too low."}, "notes": ["A learned potential took the relaxation's first steps, and DFT finished it. No distortion of lower symmetry was looked for, except any that an order of spins or orbitals brings, so the crystal may be unstable against one.", "The values with spin–orbit coupling rest on a further run, with no atom moved and the spins started along c. All the others leave it out.", "The hull is built from a list of measured and predicted phases of these elements, in the same method. Most of those were relaxed by a learned potential and then loosely by DFT, which in a few left the potential's cell as it was.", "The energies of the metals with a U, and of O₂, F₂ and Cl₂, each have a shift that is fitted to measured formation enthalpies.", "The density takes Pu's mass number as 244.", "A label such as O1 counts that element's sites, in the structure's order.", "The formation energy is relative to fcc Th, Pu's fitted energy and O₂'s fitted energy.", "The moments on plutonium are the spins alone, without the orbital moment, which opposes the spin and is usually as large or larger. The real moments on plutonium, and their order, may be quite different, or they may vanish.", "Thorium and plutonium have no stable isotopes, so this crystal is radioactive.", "The formation energy isn't corrected for spin–orbit coupling.", "In our tests on NpO₂ and PuO₂, the gap in r²SCAN+U was 0.9 to 1.4 eV too narrow (against the measured gaps in McCleskey et al., J. Appl. Phys. 113, 013515, 2013).", "r²SCAN+U can choose the wrong magnetic order, or give one to a crystal that really has none."], "caution": "Some of these results are doubtful; see the notes after them.", "values": {"formation_energy_eV_per_atom": -4.056, "energy_above_hull_meV_per_atom": 10, "band_gap_eV": 1.88, "gap_is_direct": false, "least_direct_gap_eV": 2.17, "density_g_per_cm3": 10.47, "volume_Å3_per_atom": 14.17, "magnetic_order": "ferromagnetic", "kind_of_order_is_decided_in_this_method": false, "net_moment_μB_per_formula_unit": 4.0, "band_gap_with_spin_orbit_eV": 1.86, "dimensions_of_bonding": 3, "is_polar": false, "nearest_neighbours_Å": {"Pu–O": 2.35, "Th–O": 2.4}, "neighbours": {"Th": "8 O at 2.40 to 2.45 Å [ThO₈ cube]", "Pu": "8 O (2 at 2.35 and 6 at 2.38 Å) [PuO₈ cube]", "O1": "1 Pu at 2.35 Å and 3 Th at 2.40 Å", "O2": "3 Pu at 2.38 Å and 1 Th at 2.43 Å", "O3": "4 Th (3 at 2.41 and 1 at 2.45 Å)"}, "shortest_distances_of_other_pairs_Å": {"Th–Pu": 3.89, "Th–Th": 3.92, "Pu–Pu": 3.92}, "lowest_mixture_of_other_formulas": [{"formula": "ThO2", "space_group": "Fm-3m", "share_of_atoms": 0.667, "formation_energy_eV_per_atom": -4.293, "structure_is_from": "the Materials Project"}, {"formula": "PuO2", "space_group": "Fm-3m", "share_of_atoms": 0.333, "formation_energy_eV_per_atom": -3.613, "structure_is_from": "the Materials Project"}], "energy_above_that_mixture_meV_per_atom": 10}, "structure": {"cell": {"a": 3.915, "c": 9.608}, "sites": [["Th", "2d", "1/3", "2/3", 0.3296], ["Pu", "1a", 0, 0, 0], ["O", "2c", 0, 0, 0.2446], ["O", "2d", "1/3", "2/3", 0.0763], ["O", "2d", "1/3", "2/3", 0.5847]], "relaxed_in": "r²SCAN+U (U = 1 eV on Pu)", "before_relaxation": {"source": "a guess, made by putting other elements into another crystal's structure, and relaxing or resizing it with learned potentials", "space_group": "P-3m1", "cell": {"a": 3.924, "c": 9.598}, "sites": [["Th", "2d", "1/3", "2/3", 0.3287], ["Pu", "1a", 0, 0, 0], ["O", "2c", 0, 0, 0.2429], ["O", "2d", "1/3", "2/3", 0.0775], ["O", "2d", "1/3", "2/3", 0.5861]]}}, "notes_on_the_results": {"notes": ["Through its 8 O, Th shares edges with 9 Th and 3 Pu. Through its 8 O, Pu shares edges with 6 Th and 6 Pu.", "Another structure of this formula, one built by analogy in space group Immm, lies 4 meV per atom above the crystal, which counts as a tie, and has nearly the same volume.", "The relaxed crystal is itself among the listed phases, one built by analogy with a form of CeTh₂O₆.", "The magnetic order is undecided, since the lowest states are too close to rank with confidence.", "Occupations of the f shells' natural orbitals, out of 1 for each spin, with U = 1 eV on Pu: Pu, majority 0.99 × 4, 0.20, 0.10 × 2 and minority 0.15, 0.06 × 2, 0.05, 0.04 × 2, 0.03. These 5f orbitals are found without spin–orbit coupling, which would mix them, so the real states are combinations of them.", "The electrons with a U may settle in several states, and this is the lowest that a search found in this cell.", "The band gap is indirect, from Γ to K. Both edges of the gap belong to the majority spin. The least direct gap within one spin lies at L."]}, "run_times": {"relaxation_and_ground_state": ["The learned potential PET-OMat, first guess at the structure, which DFT may not use (9 atoms): 7 s on 4 vCPUs (Intel Xeon).", "r²SCAN+U single point, 16 runs (spin-polarised): from 7 s (9 atoms, 50 k-points, light settings) to 4.2 min (9 atoms, 72 k-points) on 4 vCPUs, summing to 15 min.", "r²SCAN+U single point, 4 runs (36 atoms, spin-polarised): from 13 s (36 k-points, light settings) to 41 s (100 k-points) on 16 vCPUs (Intel Xeon), summing to 2.0 min.", "r²SCAN+U search for the lowest filling of the orbitals, 2 runs (9 atoms, 36 k-points, spin-polarised, light settings): 13 to 21 s each on 4 vCPUs.", "r²SCAN+U relaxation (9 atoms, 72 k-points, spin-polarised, 7 steps): 82 s on 4 vCPUs (Intel Xeon).", "r²SCAN+U single point with band energies (9 atoms, 400 k-points, bands at 79 k-points, spin-polarised): 13 s on 16 vCPUs (AMD EPYC).", "r²SCAN+U single point with band energies, 2 runs (9 atoms, spin-polarised): 13 s (50 k-points, bands at 18 k-points) and 32 s (400 k-points, bands at 27 k-points) on 4 vCPUs (AMD EPYC).", "r²SCAN+U+SOC single point with band energies (9 atoms, 50 k-points, bands at 18 k-points): 54 s on 4 vCPUs (AMD EPYC).", "Together these used 1.9 vCPU-hours."]}}